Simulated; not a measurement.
{"formula": "ReB2", "space_group": "P6_3/mmc", "property": "sound speeds, the Debye temperature, and rough estimates of the thermal conductivity", "method": {"name": "Christoffel's equation for sound, starting from the crystal as relaxed in optB88-vdW", "program": "VASP 6.6.1", "run_in": "optB88-vdW", "by_quantity": ["Debye temperature, longitudinal speed of sound, transverse speed of sound: optB88-vdW, from the elastic constants"], "in_general": "The elastic constants, from strained cells in the ground state's own method, give the speeds and the Debye temperature. Cahill's model gives the conductivity of a glass, and Slack's formula a rough one for the crystal, with no scattering calculated and the anharmonicity guessed from Poisson's ratio. In our test on 51 measured crystals, with r²SCAN's elastic constants, Slack's was typically off by a factor of 2.6, either way. The ground state's own program gives the stresses. Our own scripts fit the elastic constants to them, and apply the published formulas."}, "structure": {"cell": {"a": 2.917, "c": 7.514}, "sites": [["Re", "2c", "1/3", "2/3", 0.25], ["B", "4f", "1/3", "2/3", 0.5475]], "relaxed_in": "optB88-vdW", "starting_structure": "a measured one from the Crystallography Open Database"}, "values": {"longitudinal_sound_speed_of_a_polycrystal_in_km/s": 7.41, "shear_sound_speed_of_a_polycrystal_in_km/s": 4.61, "Debye_mean_of_the_sound_speeds_in_km/s": 5.05, "highest_sound_speed_in_any_direction_in_km/s": 8.91, "lowest_sound_speed_in_any_direction_in_km/s": 4.37, "acoustic_impedance_of_a_polycrystal_in_MRayl": 92.4, "Debye_temperature_from_the_elastic_constants_in_K": 717, "least_lattice_thermal_conductivity_at_300_K_by_Cahill's_model_in_W/(m_K)": 1.57, "lattice_thermal_conductivity_at_300_K_by_Slack's_formula_in_W/(m_K)": null}, "notes_on_the_results": {"notes": ["Sound, from the elastic constants by VASP's optB88-vdW: in a polycrystal 7.41 km/s lengthwise and 4.61 in shear, from a bulk modulus of 332 GPa, a shear modulus of 265 GPa and a density of 12.47 g/cm³. Its acoustic impedance is 92.4 MRayl.", "The three waves' speeds in km/s are 7.09, 4.45 and 4.37 along a; 8.91, 4.45 and 4.45 along c. Over all directions they range from 4.37 to 8.91.", "Debye temperature: 717 K, from a mean speed of 5.05 km/s, which is over the single crystal's directions and weights the slowest waves most.", "Cahill's model gives 1.57 W/(m K) at 300 K for the conductivity that its lattice would have as a glass, which is roughly the least that it could have.", "In optB88-vdW it is a metal, whose electrons carry and scatter heat, so Slack's estimate is left out."]}, "run_times": {"this_calculation": ["The learned potential PET-OMat, finite-difference Hessian to precondition DFT's relaxation, 4 runs (6 atoms): 8 to 9 s each on 4 vCPUs (AMD EPYC), summing to 35 s.", "VASP, optB88-vdW relaxation in a fixed cell for the elastic constants, 4 runs (6 atoms, 4,761 k-points): from 1.8 min (2 steps) to 8.6 min (3 steps) on 16 vCPUs (AMD EPYC), summing to 21 min.", "Together these used 5.5 vCPU-hours."]}}